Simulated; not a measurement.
{"formula": "Ti3Zn2N", "space_group": "P4_132", "property": "Bader charges", "method": {"name": "r²SCAN, with Bader's analysis of the density", "program": "our DFT code", "known_error": "In our tests on over 100 crystals, our DFT code's and VASP's mean charges of an element differed by 0.01 e in the median, and by about 0.3 e at most, in perchlorates, where our DFT code's match a calculation with all the electrons."}, "notes": ["A Bader charge is not an oxidation state: in a salt it's usually smaller, and in an alloy it also counts how the atoms share the space.", "Our own script averages the atoms' charges, and gives any maximum of the density on a bond between two like atoms of a non-metal or metalloid to those atoms.", "Electrons between the atoms, as in an electride, count as an atom's unless the density has a maximum there.", "The remaining notes are on the crystal's structure and ground state.", "r²SCAN can give a metal moments that are too large, or that the real one lacks, and can choose the wrong order."], "structure": {"cell": {"a": 6.825}, "sites": [["Ti", "12d", 0.125, 0.2098, 0.4598], ["Zn", "8c", 0.0732, 0.0732, 0.0732], ["N", "4a", 0.375, 0.375, 0.375]], "relaxed_in": "r²SCAN", "starting_structure": "a calculated one from the Alexandria database"}, "values": {"mean_charges_e": {"Ti": 1.24, "Zn": -0.92, "N": -1.89}, "mean_basin_volumes_Å3": {"Ti": 10.8, "Zn": 17.6, "N": 11.8}}, "ground_state": {"method": "r²SCAN", "program": "our DFT code", "energy_above_hull_meV_per_atom": 48, "magnetic_order": "ferromagnetic"}, "run_times": {"this_property": ["Our DFT code, r²SCAN single point with Bader charges (24 atoms, 432 k-points, spin-polarised): 88 s on 16 vCPUs (AMD EPYC)."]}}